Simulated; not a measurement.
{"formula": "Mg2Rh", "space_group": "I4/mmm", "property": "surface energy and work function", "of": {"face": "(1 0 3)", "termination": "Mg, with Rh at 0.16 Å beneath it as cut"}, "method": {"name": "r²SCAN on a slab", "program": "dft", "known_error": "In our r²SCAN tests, work functions were 0.2 eV too low on average and up to 0.7 (37 faces of 16 crystals), and five elements' mean surface energies within 21% of measurement; compounds' are untested."}, "notes": ["The surface stress is rough: in our test on one face of a metal, it went from 0.8 to 1.9 N/m with the mesh and the thickness.", "The cut breaks 22.7 Mg–Mg (2.87 to 3.18 Å) and 18.2 Mg–Rh (2.67 Å) bonds per nm², for the two new faces together.", "The slab is bare and stoichiometric. A learned potential (PET-OMat) chose its cut and starting positions, from which r²SCAN relaxed it. A reconstruction may have been missed, and no other thickness was tried."], "values": {"surface_energy_J_per_m2": 1.2, "work_function_eV": 3.7, "tensile_surface_stress_averaged_over_directions_N_per_m": 1.2, "outer_atoms_move_out_from_slab_middle_A": {"Mg": 0.33}}, "structure": {"cell": {"a": 3.184, "c": 9.988}, "sites": [["Mg", "4e", 0, 0, 0.3563], ["Rh", "2a", 0, 0, 0]], "relaxed_in": "r²SCAN", "starting_structure": "a calculated one from the Materials Project", "slab": {"atoms": 21, "thickness_A": 16.1, "surface_cell": {"a": 3.18, "b": 7.09, "gamma": 103.0}}}, "ground_state": {"method": "r²SCAN", "program": "dft", "energy_above_hull_meV_per_atom": 0, "magnetic_order": "none"}, "run_times": {"this_property": ["The learned potential PET-OMat, first guess at the structure, which DFT may not use (3 atoms): 7 s on 4 vCPUs (Intel Xeon).", "The learned potential PET-OMat, screening and relaxations of candidate slabs, 3 runs (at most 112 atoms): from 37 s (1 face) to 52 s (12 faces) on 16 vCPUs (Intel Xeon), summing to 2.2 min.", "r²SCAN relaxation in a fixed cell (9 atoms, 144 k-points, cell with vacuum, 5 steps): 20 s on 4 vCPUs (AMD EPYC).", "r²SCAN relaxation in a fixed cell, 3 runs (cell with vacuum, 4 steps): from 18 s (15 atoms, 84 k-points) to 62 s (30 atoms, 48 k-points) on 16 vCPUs (AMD EPYC), summing to 1.8 min.", "r²SCAN single point, 5 runs: from 20 s (9 atoms, 289 k-points, cell with vacuum) to 36 s (6 atoms, 2,244 k-points) on 4 vCPUs (AMD EPYC), summing to 2.5 min.", "r²SCAN single point, 3 runs (cell with vacuum): from 28 s (15 atoms, 170 k-points) to 60 s (30 atoms, 102 k-points) on 16 vCPUs (AMD EPYC), summing to 2.1 min.", "Together these used 1.8 vCPU-hours.", "These runs were for 4 cuts of its faces together."]}}